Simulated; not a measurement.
{"formula": "CaY2Pd", "space_group": "Cmcm", "property": "orbital make-up of the electronic states", "method": {"name": "r²SCAN, with Löwdin's projections of the states", "program": "our DFT code", "known_error": "In our tests on 61 crystals, our DFT code and VASP agreed within 0.05 eV on a centre and 1 point on a share nine times in ten, but another choice of orbitals often changes a share by 10 to 60% of itself, and typically moves a centre by 0.1 eV, or by 0.3 for an early metal's d and 0.7 for a metal's p."}, "notes": ["Our DFT code projects the states on free atoms' orbitals, made orthogonal by Löwdin's method, and our own script averages over energy, so counts and shares are approximate.", "A shell's centre is the mean energy of the middle 80% of its filled states, over all its element's atoms, and its marks are the means around their 10% and 90% points. Its count includes its share of the bonds, so a formally empty shell has one too.", "Energies are from the Fermi level, and states are counted down to −12 eV, or −17 for Y 4d. A shell may have gaps between its marks, so its centre is a mean and needn't be a level. Weight in a distant band can pull a mark far out, and the centre too.", "Densities of states are of both spins, and are converged to about 5%, except beside narrow peaks and in dips. Those at the Fermi level are averaged over about 0.1 eV, so beside a steep edge they take in its tail.", "The rest of the states lies in shells that aren't named, such as most elements' outer s, or in no orbital, as between the atoms. Most metals' empty p shells aren't projected on, so their neighbours' counts and shares take in part of that weight.", "The empty d shell of Ca is projected on for the shares, and not for the counts.", "The d shells of Ca and Y are wide enough to take in part of the neighbours' states, so their weight in the filled states and at the Fermi level can be too high.", "The remaining notes are on the crystal's structure and ground state.", "r²SCAN can give a metal moments that are too large, or that the real one lacks, and can choose the wrong order."], "caution": "The crystal's structure or ground state is in some doubt; see the notes after the results.", "structure": {"cell": {"a": 3.904, "b": 12.59, "c": 9.486}, "sites": [["Ca", "4c", 0, 0.0722, 0.25], ["Y", "8f", 0, 0.3558, 0.0619], ["Pd", "4c", 0, 0.7623, 0.25]], "relaxed_in": "r²SCAN", "starting_structure": "a calculated one from the Alexandria database"}, "values": {"filled_shells": {"Y 4d": {"electrons_per_atom": 2.1, "centre_eV": -1.35, "lower_mark_eV": -3.6, "upper_mark_eV": -0.2}, "Pd 4d": {"electrons_per_atom": 9.3, "centre_eV": -3.48, "lower_mark_eV": -3.8, "upper_mark_eV": -3.1}}, "states_at_the_fermi_level_per_eV_per_atom": 0.87, "mean_states_per_eV_per_atom_in_ranges_from_the_fermi_level": {"−1.5 to 0 eV": 0.71, "−0.3 to 0 eV": 0.82, "0 to 0.3 eV": 0.96, "0 to 1.5 eV": 1.19}, "shares_at_the_fermi_level_percent": {"Y 4d": 63, "Ca 3d": 14, "Pd 4d": 3, "the rest": 20}, "states_at_the_fermi_level_per_eV_per_atom_of_its_element": {"Ca 3d": 0.49, "Y 4d": 1.1, "Pd 4d": 0.093}}, "ground_state": {"method": "r²SCAN", "program": "our DFT code", "energy_above_hull_meV_per_atom": 67, "magnetic_order": "ferromagnetic", "kind_of_order_is_decided_in_this_method": false}, "notes_on_the_results": {"notes": ["Within 1.5 eV of the Fermi level the density of states, per eV and atom and averaged over about 0.1 eV, is highest (1.53) at +0.85 eV. Within 1.5 eV of the Fermi level it is lowest (0.50) at −1.40 eV.", "The remaining notes are on the crystal's structure and ground state.", "The magnetic order is undecided, since a rougher run with opposed spins, which are slight within the atomic spheres, ended near or below parallel spins and wasn't followed up."]}, "run_times": {"this_property": ["Our DFT code, r²SCAN single point with density of states, 2 runs (8 atoms, 400 k-points, 2,268-point k-mesh for the density of states, spin-polarised): 5.8 to 6.3 min each on 16 vCPUs (AMD EPYC).", "Of these, the runs added for the analysis of the shells (methods run: r²SCAN) used 1.7 vCPU-hours.", "Of these, the runs added for the analysis of the Fermi level (methods run: r²SCAN) used 93 vCPU-minutes.", "A calculation may also rest on runs that weren't added for it."]}}